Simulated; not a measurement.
{"property": "core-level binding energies and their shifts (XPS)", "surface": "α-cristobalite SiO₂(101) with 4.9 single silanols per nm²", "species": "CF3COOH (trifluoroacetic acid), adsorbed whole. No atom of it is within bonding distance of the surface. It donates 1 hydrogen bond and accepts 2 hydrogen bonds.", "structure_from": "r²SCAN+rVV10 in our DFT code relaxed it, after a search with a learned potential. It's the lowest structure found in which the adsorbate stays whole, and its reactions, which may lead lower, weren't searched for. In that functional it lies at -0.92 eV from the clean slab and the free adsorbate.", "series": ["Core levels after adsorption of the carboxylic acids, RCOOH, on α-cristobalite SiO₂(101) with 4.9 single silanols per nm², changing the group R", "Core levels after adsorption of CF3COOH on hydroxylated crystalline oxides, changing the oxide", "Core levels after adsorption of CF3COOH on hydroxylated SiO₂, changing its form and face", "Core levels after adsorption of CF3COOH on the metals, nitrides and oxides that meet in selective deposition, changing the surface"], "slab": "The slab was cut from the bulk crystal, with two sheets of tetrahedra. Its lowest layers are held at the bulk's places, and their cut bonds are capped with H. Its top was annealed with the learned potential PET-MAD-S 1.6, and r²SCAN+rVV10 then chose among several forms. Here its cell has 66 O, 32 Si, 17 H, 2 C and 3 F in all, on 1.63 nm², which makes 0.61 of the added species per nm².", "definition": "A binding energy is the energy that takes one electron out of that atom's core shell, with the other electrons relaxed and the nuclei held, as in the main line of an X-ray photoelectron spectrum (XPS). It counts from the clean face's vacuum level, with the substrate's own lines held where they are on the clean face, as spectra are aligned in practice. A measured spectrum counts from the sample's Fermi level, and so lies several eV lower, so it's the distances between the lines here, the substrate's included, that compare with one. A shift is this line less the other, so that a positive one is a higher binding energy. Its initial-state part is the change in the depth of the shell's Kohn–Sham level without a hole, and its final-state part is the rest, which is negative where the hole is better screened. Satellites, multiplets and vibrations are left out.", "method": "Plane-wave PAW DFT in VASP 6.6.1, in r²SCAN, HSE06 and PBEsol, all on that one structure, with a cutoff of 450 eV, real-space projectors, Gaussian smearing of 0.05 eV, the Γ point, and the Coulomb kernel cut off across the vacuum. The PAW files are O, Si_GW, H, C and F. Each energy is the difference of two self-consistent total energies, with and without the hole (ΔSCF). The hole is spherical and has no spin, and the rest of the core is frozen. The runs have no spin. The electron leaves the slab. Our own classical correction turns the thin slab, with a hole in every cell, into a thick solid with one hole. It treats the hole as a charge in a layered dielectric (after Komsa and Pasquarello, Phys. Rev. Lett. 110, 095505, 2013), whose permittivity is the slab's own answer to a field in r²SCAN. With a hole the bands' fillings are held, with few or no empty bands, so VASP's warnings of too few bands and of their order are expected. The energy is minimised until a step gains under 3 meV, or for at most 16 steps (twice, if those still gain over 30), in PBEsol from the ground state's orbitals, and then in each other functional from the last one's. That aims at the state which grows out of the ground state, though where the hole pulls an empty level down, electrons can drift into it. Charges are Bader's, from critic2, and count the hole's own. They're only a rough guide to a shift, since a hole makes its atom's basin swell, and the border between two atoms of one element moves easily. So a species' gain of Bader electrons overstates what the hole draws from the slab, most of all where its atom is bonded to the surface. A bond here is a distance within about 0.4 Å of the sum of two covalent radii.", "scale": "The calculation gives only differences, so each functional is made to match one measured line of each element, which no shift depends on: F 1s at 694.31 eV in HF gas (as given by Beach, 1985); O 1s at 539.9 eV in H2O gas (as given by Ozaki et al., 2016); C 1s at 290.84 eV in CH4 gas (as given by Wang and Chong, 2025); Si 2p3/2 at 107.1 eV in SiH4 gas (our estimate from the 107.3 eV that Ozaki et al., 2016 give for Si 2p, which we take for the doublet's centre).", "known_errors": "Our lab check was on OH, water and small molecules on oxides, half of them on TiO₂. r²SCAN missed 14 measured shifts between two lines of one element in one sample by 0.30 eV on average, or 11% of their mean size (HSE06 by 0.31 eV and PBEsol by 0.29 eV), and by 1.1 at most, and had the right sign in 14 of the 14 of 0.2 eV or more. It missed 4 distances between lines of unlike elements by 0.34 eV on average, or 0.16% (HSE06 by 0.26 eV and PBEsol by 0.53 eV), and by 0.5 at most. That met our own marks. It had no case like this one, with such a species on this sort of substrate, so these values' errors may be larger. On the molecules by which we chose the PAW files, r²SCAN's shifts differed on average from those of all-electron PySCF, whose whole core relaxes, by 0.03 eV for F (3%; 8 molecules; 0.01 eV in the final-state part alone), 0.03 eV for O (2%; 8 molecules; 0.05 eV in the final-state part alone), 0.05 eV for C (1%; 10 molecules; 0.03 eV in the final-state part alone) and 0.18 eV for Si (7%; 6 molecules; 0.11 eV in the final-state part alone). In tests on a few insulators and semiconductors, a line moved by 0.03 eV on average and 0.16 at most with the holes twice as far apart, at the same coverage (21 holes, in PBEsol); by 0.03 eV on average and 0.10 at most with a thicker slab (9 holes, in PBEsol); by 0.01 eV on average and 0.08 at most with a finer k-mesh (15 holes, in PBEsol); by 0.03 eV on average and 0.13 at most with a cutoff of 600 eV and exact projectors (9 holes, in r²SCAN). Between our thin slabs of one compound, the distance of the substrate's own lines from each other varies by up to about 0.4 eV (0.7 in SrTiO₃). No shift of a surface species from a free molecule was checked against measurements, and such a one also has the error of the face's vacuum level. The lines are for this coverage, and include the field of the species in the other cells. In three PBEsol tests outside metals, a quarter of the coverage moved a line by 0.14 to 0.37 eV, or 14 to 27% of the species' change to the vacuum level. A line also depends on its structure: bonds 0.02 Å shorter moved one molecule's Hf 4f by 0.22 eV.", "substrate": {"about": "Its own lines are of a hole on one atom near the clean slab's middle, which is only 4 Å under its outermost atoms, moved by their initial-state shifts to the mean of that element's atoms there.", "binding_energy_eV": {"Si 2p3/2": {"r²SCAN": 108.64, "HSE06": 108.69, "PBEsol": 108.4}, "O 1s": {"r²SCAN": 537.97, "HSE06": 537.95, "PBEsol": 537.94}}, "electronic_permittivity_in_the_slab's_middle_in_r²SCAN": 2.2, "change_of_the_vacuum_level_from_the_clean_face's_in_r²SCAN_eV": 0.01}, "lines": [{"line": "F 1s", "atom": "F1", "which_is": "F in CF3COOH (which has no bond to the surface), bonded to C", "atoms_like_it_with_itself": 3, "bond_lengths_ang": {"C": [1.33]}, "height_over_the_clean_face's_outermost_heavy_atom_ang": 2.1, "binding_energy_eV": {"r²SCAN": 694.18, "HSE06": 694.23, "PBEsol": 694.09}, "shifts": [{"from": "free CF3COOH's F bonded to C", "eV": {"r²SCAN": -0.39, "HSE06": -0.39, "PBEsol": -0.44}, "initial-state_part_in_r²SCAN_eV": 0.23, "final-state_part_in_r²SCAN_eV": -0.62}], "in_r²SCAN": {"bader_charge_without_and_with_the_hole_e": [-0.65, 0.08], "species'_gain_of_bader_electrons_with_the_hole": 0.05, "correction_for_the_hole's_images_already_included_eV": 2.28}}, {"line": "O 1s", "atom": "O2", "which_is": "O in CF3COOH (which has no bond to the surface), bonded to C", "atoms_like_it_with_itself": 1, "bond_lengths_ang": {"C": [1.22]}, "hydrogen_bonds": ["accepted from O, 1.81 Å from the H", "accepted from O, 2.02 Å from the H"], "height_over_the_clean_face's_outermost_heavy_atom_ang": 1.2, "binding_energy_eV": {"r²SCAN": 538.9, "HSE06": 538.9, "PBEsol": 538.89}, "shifts": [{"from": "the substrate's own line", "eV": {"r²SCAN": 0.93, "HSE06": 0.95, "PBEsol": 0.95}, "initial-state_part_in_r²SCAN_eV": 0.78, "final-state_part_in_r²SCAN_eV": 0.15}, {"from": "free CF3COOH's O bonded to C", "eV": {"r²SCAN": -0.56, "HSE06": -0.59, "PBEsol": -0.59}, "initial-state_part_in_r²SCAN_eV": 0.48, "final-state_part_in_r²SCAN_eV": -1.04}], "in_r²SCAN": {"bader_charge_without_and_with_the_hole_e": [-1.2, -0.68], "species'_gain_of_bader_electrons_with_the_hole": 0.1, "correction_for_the_hole's_images_already_included_eV": 2.19}}, {"line": "C 1s", "atom": "C3", "which_is": "C in CF3COOH (which has no bond to the surface), bonded to 2 O and C", "atoms_like_it_with_itself": 1, "bond_lengths_ang": {"O": [1.22, 1.3], "C": [1.55]}, "height_over_the_clean_face's_outermost_heavy_atom_ang": 1.4, "doubt": "Its energy was slow to settle, probably as electrons drifted into a level that the hole pulls down. So every functional's value may include some or all of that transfer, and a measured line may be split, or lie higher. ", "binding_energy_eV": {"r²SCAN": 295.85, "HSE06": 296.15, "PBEsol": 295.64}, "shifts": [{"from": "free CF3COOH's C bonded to 2 O and C", "eV": {"r²SCAN": -0.55, "HSE06": -0.5, "PBEsol": -0.6}, "initial-state_part_in_r²SCAN_eV": 0.48, "final-state_part_in_r²SCAN_eV": -1.03}], "in_r²SCAN": {"bader_charge_without_and_with_the_hole_e": [1.75, 0.59], "species'_gain_of_bader_electrons_with_the_hole": 0.12, "correction_for_the_hole's_images_already_included_eV": 2.2}}, {"line": "O 1s", "atom": "O4", "which_is": "O in CF3COOH (which has no bond to the surface), bonded to H and C", "atoms_like_it_with_itself": 1, "bond_lengths_ang": {"H": [1.01], "C": [1.3]}, "hydrogen_bonds": ["donated to O, 1.59 Å from the H"], "height_over_the_clean_face's_outermost_heavy_atom_ang": 1.3, "binding_energy_eV": {"r²SCAN": 540.15, "HSE06": 540.17, "PBEsol": 540.07}, "shifts": [{"from": "the substrate's own line", "eV": {"r²SCAN": 2.18, "HSE06": 2.21, "PBEsol": 2.13}, "initial-state_part_in_r²SCAN_eV": 1.8, "final-state_part_in_r²SCAN_eV": 0.38}, {"from": "free CF3COOH's O bonded to H and C", "eV": {"r²SCAN": -1.21, "HSE06": -1.21, "PBEsol": -1.25}, "initial-state_part_in_r²SCAN_eV": -0.07, "final-state_part_in_r²SCAN_eV": -1.14}], "in_r²SCAN": {"bader_charge_without_and_with_the_hole_e": [-1.22, -0.74], "species'_gain_of_bader_electrons_with_the_hole": 0.11, "correction_for_the_hole's_images_already_included_eV": 2.19}}, {"line": "C 1s", "atom": "C5", "which_is": "C in CF3COOH (which has no bond to the surface), bonded to 3 F and C", "atoms_like_it_with_itself": 1, "bond_lengths_ang": {"F": [1.33, 1.34, 1.34], "C": [1.55]}, "height_over_the_clean_face's_outermost_heavy_atom_ang": 2.0, "binding_energy_eV": {"r²SCAN": 298.63, "HSE06": 298.9, "PBEsol": 298.37}, "shifts": [{"from": "free CF3COOH's C bonded to 3 F and C", "eV": {"r²SCAN": -0.5, "HSE06": -0.48, "PBEsol": -0.55}, "initial-state_part_in_r²SCAN_eV": 0.24, "final-state_part_in_r²SCAN_eV": -0.74}], "in_r²SCAN": {"bader_charge_without_and_with_the_hole_e": [1.91, 0.94], "species'_gain_of_bader_electrons_with_the_hole": 0.07, "correction_for_the_hole's_images_already_included_eV": 2.27}}], "agreement_of_the_functionals": {"shifts_whose_sign_they_agree_on": 7, "shifts_whose_sign_they_disagree_on": 0, "their_mean_span": "0.06 eV, or 6% of the shifts' mean size"}, "clean_face's_top_atoms'_binding_energies_in_r²SCAN_eV": ["O bonded to H and Si, 0.3 Å deep: 538.52", "O bonded to 2 Si, 1.3 Å deep: 538.13", "O bonded to 2 Si, 1.9 Å deep: 538.04", "O bonded to 2 Si, 2.9 Å deep: 537.98"], "structure": {"about": "In Å, with z along the outward normal. The atoms with lines are numbered, and the rest of the species and the slab's nearest atoms follow.", "cell_ang": [[12.857, 0.0, 0.0], [-2.052, 12.692, 0.0], [0.0, 0.0, 22.0]], "atoms": ["F1 0.00 0.00 0.00", "O2 1.99 2.72 -0.95", "C3 1.67 1.58 -0.70", "O4 2.39 0.51 -0.83", "C5 0.24 1.29 -0.17", "F 0.08 1.92 1.00", "F -0.65 1.79 -1.04", "H 3.25 0.72 -1.31", "O 4.40 0.89 -2.40", "H 0.83 3.83 -1.78", "H 3.46 3.86 -1.76", "H 5.32 1.07 -2.14", "O 0.45 4.32 -2.53", "Si 4.14 0.30 -3.92", "O 2.58 -0.01 -4.09", "O 4.14 4.50 -2.00", "O 1.19 2.14 -3.92", "O 0.06 -0.23 -3.43", "O -1.58 -1.93 -2.10", "Si 0.34 3.52 -3.93", "O -1.17 3.06 -4.29", "H -1.15 -2.76 -1.87"]}, "run_times": ["the ground state of a slab in VASP, in PBEsol and then r²SCAN and then HSE06, with its answer to a field (120 atoms): 1,171 s on 16 vCPUs (AMD EPYC).", "a core hole of a slab in VASP, in PBEsol and then r²SCAN and then HSE06, 5 runs (120 atoms): 657 to 1,016 s each on 16 vCPUs (AMD EPYC)."]}